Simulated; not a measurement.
{"formula": "Ni2V4O9", "space_group": "Cc", "property": "magnetic ground state among collinear orders", "method": {"name": "r²SCAN+U (U = 2.4 eV on Ni and 1 eV on V)", "program": "dft", "known_error": "On oxides and halides with a U in our tests, it told rightly whether a magnet has a net moment or is an antiferromagnet in 158 of 184, missed measured ordered moments by 0.3 μB on average, and gave an order to 10 of 11 that really have none. Its competing phases and elements may have used one too. Put on one zero, their energies agreed within 0.13 meV per atom in nine of ten, but about one magnetic run in fifty ended in another state."}, "notes": ["The moments are spins alone, and a site's is that within a sphere whose radius is about 0.4 of its atom's shortest bond.", "A label such as Ni1 counts that element's sites, in the structure's order.", "In our tests on oxides, the gap in r²SCAN with a U missed measured ones by 0.5 eV on average, and was about as often too wide as too narrow."], "caution": "Some of these results are doubtful; see the notes after them.", "values": {"magnetic_order": "ferrimagnetic", "kind_of_order_is_decided_in_this_method": false, "net_moment_μB_per_formula_unit": 2.0, "magnetisation_T": 0.16, "site_moments_μB": {"Ni1": -1.64, "Ni2": -1.65, "V1": 0.91, "V2": 1.39, "V3": 1.4, "V4": 0.89, "O1": -0.06, "O2": -0.11, "O3": -0.11, "O4": -0.06, "O5": -0.06, "O6": -0.06, "O7": -0.11, "O8": -0.06, "O9": -0.06}, "list_of_orders": [{"order": "the ground state's order (spins opposed in all of the Ni2–V4 pairs at 2.75 Å, none of the V1–V3 pairs at 2.79 Å, all of the Ni1–V2 pairs at 2.80 Å, all of the Ni1–V4 pairs at 2.88 Å, none of the V2–V4 pairs at 3.64 Å, none of the V1–V2 pairs at 3.65 Å and none of the V2–V4 pairs at 3.66 Å)", "energy_meV_per_magnetic_atom": -21}, {"order": "spins opposed in none of the Ni2–V4 pairs at 2.75 Å, none of the V1–V3 pairs at 2.79 Å, all of the Ni1–V2 pairs at 2.80 Å, all of the Ni1–V4 pairs at 2.88 Å, none of the V2–V4 pairs at 3.64 Å, none of the V1–V2 pairs at 3.65 Å and none of the V2–V4 pairs at 3.66 Å", "energy_meV_per_magnetic_atom": -20}, {"order": "spins opposed in all of the Ni2–V4 pairs at 2.75 Å, none of the V1–V3 pairs at 2.79 Å, all of the Ni1–V2 pairs at 2.80 Å, none of the Ni1–V4 pairs at 2.88 Å, all of the V2–V4 pairs at 3.64 Å, none of the V1–V2 pairs at 3.65 Å and all of the V2–V4 pairs at 3.66 Å", "energy_meV_per_magnetic_atom": -12.8}, {"order": "parallel spins", "energy_meV_per_magnetic_atom": 0}]}, "structure": {"cell": {"a": 9.607, "b": 4.997, "c": 12.372, "beta": 94.31}, "sites": [["Ni", "4a", 0, 0.0028, 0], ["Ni", "4a", 0.169, 0.503, 0.8275], ["V", "4a", 0.1046, 0.4938, 0.0916], ["V", "4a", 0.2715, 0.0031, 0.4302], ["V", "4a", 0.3359, -0.001, 0.6642], ["V", "4a", 0.4394, 0.5002, 0.7685], ["O", "4a", 0.0192, 0.336, 0.7273], ["O", "4a", 0.0845, 0.1292, 0.3529], ["O", "4a", 0.1436, 0.3206, 0.9722], ["O", "4a", 0.1897, 0.1653, 0.5664], ["O", "4a", 0.2552, 0.3584, 0.1887], ["O", "4a", 0.3102, 0.1914, 0.7981], ["O", "4a", 0.3555, 0.3313, 0.3942], ["O", "4a", 0.4206, 0.1416, 0.0284], ["O", "4a", 0.4731, 0.3005, 0.6389]], "relaxed_in": "r²SCAN+U (U = 2.4 eV on Ni and 1 eV on V)", "starting_structure": "a calculated one from the Materials Project"}, "ground_state": {"method": "r²SCAN+U", "program": "dft", "energy_above_hull_meV_per_atom": 29}, "notes_on_the_results": {"notes": ["By their coarse meshes of k-points, the list's energies can be several meV off.", "The magnetic order is undecided, since the lowest states are too close to rank with confidence. One of them has a net moment of 6.0 μB per formula unit, and the values are for another. Spins are opposed in all of the Ni2–V4 pairs at 2.75 Å and in none of the V1–V3 pairs at 2.80 Å. The pairs that O bridges at over 140° are V–O–V at 3.64 Å (140°), all parallel.", "This is the lowest state found from 64 collinear starts. The list's distances and energies, per Ni or V atom, are from rougher runs with fewer k-points, on the structure relaxed from parallel spins. With the two compared states relaxed and with the full k-points, this state lies 22 meV per Ni or V atom below parallel spins. The list leaves out further states, from −8.5 up.", "The electrons with a U may settle in several states, and this is the lowest that a search found in this cell."]}}